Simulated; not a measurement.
{"formula": "RbIrCl6", "space_group": "R-3m", "property": "effective masses", "method": {"name": "r²SCAN+rVV10 without spin–orbit coupling or phonons, as the bare bands' conductivity masses, averaged over each edge's carriers at 300 K", "program": "The DFT code and BoltzTraP2 26.3.1"}, "notes": ["A carrier's mass is the harmonic mean over directions.", "The distance to the next band is the least at one k-point, among the states within 0.1 eV of the edge.", "Spin–orbit coupling on its heavy atoms can change the masses markedly.", "The moments are held in their order, which a real crystal may have lost at 300 K. Another order, even of nearly the same energy, can halve or double a heavy mass.", "The remaining notes are on the crystal's structure and ground state.", "Without a U, the gap in r²SCAN+rVV10 of a compound with moments on an open d shell can be several times too narrow.", "r²SCAN+rVV10 can choose the wrong magnetic order, or give one to a crystal that really has none."], "caution": "Some of these results are doubtful; see the notes after them.", "structure": {"cell": {"a": 9.279, "c": 8.381}, "sites": [["Rb", "3a", 0, 0, 0], ["Ir", "3b", 0, 0, 0.5], ["Cl", "18h", 0.1164, 0.8836, 0.6598]], "relaxed_in": "r²SCAN+rVV10", "starting_structure": "a calculated one, made by putting other elements into a structure from the Materials Project or the Crystallography Open Database and relaxing it with the learned potential PET-OMat"}, "values": {"electron_mass_mₑ": 6.6, "electron_masses_by_direction_mₑ": {"in the ab plane": 5.3, "along c": 13}, "electron_density_of_states_mass_mₑ": 12, "effective_density_of_conduction_states_at_300_K_per_cm3": 1.1e+21, "distance_to_the_next_conduction_band_of_its_spin_eV": 0.0, "hole_mass_mₑ": 34, "hole_masses_by_direction_mₑ": {"in the ab plane": 42, "along c": 24}, "hole_density_of_states_mass_mₑ": 22, "effective_density_of_valence_states_at_300_K_per_cm3": 2.5e+21, "distance_to_the_next_valence_band_of_its_spin_eV": 0.16}, "ground_state": {"method": "r²SCAN+rVV10", "program": "dft", "energy_above_hull_meV_per_atom": 35, "magnetic_order": "antiferromagnetic"}, "notes_on_the_results": {"notes": ["HSE06 puts a band edge in another valley, so the masses may differ from these.", "The gap of these bands, 0.29 eV, is well under HSE06's, 1.14, so their edges may be other states than the real ones, or have other shapes.", "The magnetic cell is twice as large as the crystal's primitive cell. That folds the bands, so the next band can be the same one, brought from another wavevector.", "The remaining notes are on the crystal's structure and ground state.", "The ground state leaves out spin–orbit coupling, which is strong on Ir, and can change or remove the moments, and with them the order and any gap.", "By the formula's charges, its Ir has four 5d electrons, and in an octahedron spin–orbit coupling usually leaves such an ion with no moment (J = 0). So the real crystal may well have no moments on Ir, and no order of them. In our tests K₂OsBr₆ and Ba₂YIrO₆ kept their moments even with the coupling, though both are really non-magnetic (Warzanowski et al., doi:10.1103/PhysRevB.108.125120, 2023; and Hammerath et al., arXiv:1707.06027, 2017).", "A further run with spin–orbit coupling ended with markedly other moments than the ground state's, which may or may not be the coupling's doing."], "on_the_method": {"known_error": "We have no test on magnets or on bands as narrow as its electrons' and holes', whose masses depend strongly on the functional, and whose real carriers often hop as small polarons."}}, "run_times": {"this_property": ["r²SCAN+rVV10 single point with band energies, 6 runs (16 atoms, 108 k-points, spin-polarised): from 8 s (bands at 2 k-points) to 56 s (bands at 320 k-points) on 16 vCPUs (Intel Xeon), summing to 2.8 min.", "BoltzTraP2, band interpolation and Boltzmann transport (16 atoms, 16 bands, 264 irreducible k-points): 4 s on 4 vCPUs (AMD EPYC).", "Together these used 46 vCPU-minutes."]}}